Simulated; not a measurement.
{"formula": "LiTl2PS4", "space_group": "Fddd", "property": "Bader charges", "method": {"name": "r²SCAN+rVV10, with Bader's analysis of the density", "program": "our DFT code", "known_error": "In our tests on over 100 crystals, our DFT code's and VASP's mean charges of an element differed by 0.01 e in the median, and by about 0.3 e at most, in perchlorates, where our DFT code's match a calculation with all the electrons."}, "notes": ["A Bader charge is not an oxidation state: in a salt it's usually smaller, and in an alloy it also counts how the atoms share the space.", "Our own script averages the atoms' charges, and gives any maximum of the density on a bond between two like atoms of a non-metal or metalloid to those atoms.", "The values leave out spin–orbit coupling.", "The remaining notes are on the crystal's structure and ground state.", "The gap in r²SCAN+rVV10 is typically 20 to 30% too narrow, by our tests.", "With spin–orbit coupling a gap in r²SCAN+rVV10 is usually too narrow, so it needn't be nearer the real one than the gap without."], "values": {"mean_charges_e": {"Li": 0.87, "Tl": 0.66, "P": 1.55, "S": -0.93}, "mean_basin_volumes_Å3": {"Li": 3.4, "Tl": 32.5, "P": 9.8, "S": 30.3}}, "structure": {"origin_choice": 2, "cell": {"a": 5.787, "b": 12.035, "c": 22.914}, "sites": [["Li", "8a", 0.125, 0.125, 0.125], ["Tl", "16g", 0.125, 0.125, 0.3098], ["P", "8b", 0.125, 0.125, 0.625], ["S", "32h", 0.0815, 0.2756, 0.8245]], "relaxed_in": "r²SCAN+rVV10", "starting_structure": "a calculated one from the Alexandria database"}, "ground_state": {"method": "r²SCAN+rVV10", "program": "our DFT code", "energy_above_hull_meV_per_atom": 57, "magnetic_order": "none"}, "run_times": {"this_property": ["Our DFT code, r²SCAN+rVV10 single point with Bader charges (16 atoms, 120 k-points): 8 s on 16 vCPUs (AMD EPYC)."]}}